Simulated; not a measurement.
{"formula": "Na2CdUTe4", "space_group": "P2/m", "property": "a calculation that gave no result", "of": {"calculation": "an absorption spectrum", "settings": {"gap": "HSE06", "wavelength": 589, "thickness": 500}}, "method": {"name": "an absorption spectrum, for the crystal as relaxed in r²SCAN+rVV10", "program": "dft"}, "notes": ["The remaining notes are on the crystal's structure and ground state.", "A partly filled 5f shell has several states in r²SCAN, and a calculation can end in one that is up to 0.1 eV per atom above the lowest, with another gap and another ranking of the magnetic orders.", "The ground state's moments on uranium are the spins alone, without the orbital moments that spin–orbit coupling brings. The real moments on uranium, and their order, may be quite different, or they may vanish.", "With moments on an open 5f shell, the gap in r²SCAN+rVV10 was typically one to two thirds of HSE06's in our tests, both without spin–orbit coupling, which may narrow them.", "r²SCAN+rVV10 can choose the wrong magnetic order, or give one to a crystal that really has none."], "caution": "The crystal's structure or ground state is in some doubt; see the notes after the results.", "structure": {"cell": {"a": 7.542, "b": 4.415, "c": 7.871, "beta": 109.64}, "sites": [["Na", "1a", 0, 0, 0], ["Na", "1e", 0.5, 0.5, 0], ["Cd", "1f", 0, 0.5, 0.5], ["U", "1g", 0.5, 0, 0.5], ["Te", "2m", 0.239, 0, 0.7245], ["Te", "2n", 0.2586, 0.5, 0.2578]], "relaxed_in": "r²SCAN+rVV10", "starting_structure": "a calculated one from the Alexandria database"}, "ground_state": {"method": "r²SCAN+rVV10", "program": "dft", "energy_above_hull_meV_per_atom": 48, "magnetic_order": "antiferromagnetic"}, "notes_on_the_results": {"notes": ["It was stopped before it finished.", "The remaining notes are on the crystal's structure and ground state.", "In its magnetic order, a distortion strains the crystal by up to 0.5% and shifts atoms by up to 0.02 Å, which is averaged out in the structure that is given.", "The ground state's band edges weren't searched for again with spin–orbit coupling, so its gap with that may be too wide."]}, "run_times": {"this_calculation": ["r²SCAN+rVV10 single point with independent-particle optics, with its SCF unconverged, 2 runs (32 atoms, 120 k-points, 219 empty bands, spin-polarised): 24 to 47 min each on 32 vCPUs (AMD EPYC).", "r²SCAN+rVV10 single point with independent-particle optics, out of memory (32 atoms, 120 k-points, 219 empty bands, spin-polarised): 2 s on 32 vCPUs (AMD EPYC).", "Together these used 38 vCPU-hours."]}}